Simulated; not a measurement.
{"case": "Sc in place of Ti at the interface of TiSi(101) on Si(001)", "method": "The results below are calculated by density functional theory, and not measured. Each follows the name of its functional. The learned potential PET-MAD relaxed 163 starting structures. From its lowest and displacements of the best, r²SCAN in our DFT code (PAW, 500 eV, Gaussian smearing of 0.1 eV) relaxed 16 to 0.02 eV/Å on a shifted 3×3 k-mesh, and gave the listed sites' values on 6×6. The slab has a dipole correction. Its two ends are held, at the distance that PET-MAD's relaxation or else the clean cell gave, unless r²SCAN's stress across it was over 0.3 GPa and so reset that. HSE06, also in our DFT code, ran on the whole cell at r²SCAN's structures. Its value is its difference from r²SCAN on 4×4, added to r²SCAN's. Taking that on 3×3 instead moves the energies and shifts that are given by up to 0.01 eV. For 3 of HSE06's sites our DFT code warned that a state with a gap or unpaired electrons might lie lower, which wasn't pursued. Band edges are the bulk crystal's in the same functional, placed in the cell by the potential at its atoms. For the lower density, only each region's lowest site, and any undistorted rival of a distorted one, were relaxed again by r²SCAN in a wider cell, with spin where they had it and values on 3×3. The meshes leave a change of under about 0.03 eV between the densities unresolved. A site has spin only where a moment is given. Nothing has spin–orbit coupling.", "check_against_measurements": "This method failed its check against measurements: r²SCAN missed 14 segregation and partition energies at silicides and germanides by 0.46 eV (root mean square), against 0.28 eV for guessing zero, though nearly all of those rest on one study each and about half weren't at equilibrium. Its shifts at the lowest site missed 22 measured changes in the effective barrier, mostly at unknown densities of dopant, by 0.26 eV, against 0.29 eV for guessing no change, and had the right sign for only 11 of the 15 that were 0.1 eV or more. No measurement tested the segregation energy from the semiconductor's interior, which site is lowest, the barriers themselves, or any value in HSE06 or at the lower density.", "numerical_checks": "In 24 cases at contacts, r²SCAN single points in VASP came within 0.08 eV of our DFT code's for one segregation energy each and any shift, and a finer k-mesh moved those by up to 0.04 eV. A longer search found no lower site for that energy but for a form of Se in Si that only a dense sheet can take. A slab thinner by a fifth moved four dopants' energies at one contact by up to 0.07 eV from the semiconductor's interior and 0.13 eV from the metal's.", "limits": "This is one ordered interface at 0 K, with one dopant atom in each cell. It has no steps, dislocations, vacancies, clusters or second phases, which can dominate a real sample, and nothing tests whether so much of the dopant would dissolve.", "interface": "Calculated figures here are r²SCAN's, unless another method is named. TiSi (FeB type, space group Pnma, with a = 6.51, b = 3.63 and c = 4.99 Å before straining) is laid with its (101) face on Si(001), and its [0 1 0] direction along the semiconductor's [1 −1 0]. The semiconductor has r²SCAN's own lattice, and the contact is strained to fit it, by +6.0% along that direction and −6.1% across it. This orientation was picked because it fits a small cell, and needn't be the one in which a real film grows. The Si ends in a plane of 4 Si, with 2 bonds between those atoms. The next plane has 4 Si and 2 Ti, and the one over it 4 Si and 2 Ti. The bonds from the semiconductor to the contact, up to 1.2 times the sum of the covalent radii, are 8 Si–Ti of 2.70 to 2.83 Å and 2 Si–Si of 2.55 Å. The slab has 30 Å of the semiconductor under 13 Å of the contact. The contact's far face is held on the strained crystal's sites, and is bare. Hydrogen closes every bond of the semiconductor's far face. The learned potential PET-MAD searched over where each crystal ends and how the two lie, with single atoms of Ti and Si added or removed, and r²SCAN relaxed 10 of its lowest structures. The lowest of those was taken. Short anneals with that potential then found no lower arrangement of the same atoms. The search may have missed a lower structure, and kept only abrupt ones, so any mixing or further reaction of the two crystals is left out. The structure wasn't compared with a measured one.", "definitions": "The segregation energy is that of the cell with Sc on the lowest site found at the interface, less that with it on the lowest found in one side's interior, both in place of Ti. It is negative where the dopant prefers the interface, which reaches from about 2.7 Å under the boundary to 4.0 Å over it. The boundary is the height at which Si, below, meets TiSi. The energies in sites count from that lowest site at the interface. Every cell is neutral and has one dopant, so in an interior too the dopants form a sheet. Its carriers can pass to the other side, 1 to 2 nm away, so that reference isn't a bulk crystal's at a set Fermi level. The shift is the doped cell's barrier for electrons less the clean cell's, from the electrostatic potential at the deep atoms of each side, so that it includes any band bending in the first 1 to 2 nm. The barrier for holes changes by as much the other way. A barrier lies between the Fermi level and a band edge of bulk Si, and is negative where the Fermi level is in that band. Sc was also tried in place of Si or as an interstitial, with DFT only where the potential put that near the lowest. Sites that replace different atoms are compared at the chemical potentials that the crystals Si and TiSi set.", "dopant_density_in_1e14_per_cm2": 1.69, "segregation_energy_eV": {"from the interior of TiSi": {"r2SCAN": -0.13, "HSE06": -0.15}}, "electron_barrier_shift_eV": {"r2SCAN": 0.0, "HSE06": -0.01}, "lowest_site_at_the_interface": {"relaxed_in": "r2SCAN", "place": "the first atomic layer of TiSi", "sort": "in place of Ti", "height_over_the_boundary_A": 0.5, "neighbours": "9 Si at 2.66 to 2.75 Å and 3 Ti at 3.40 to 3.41 Å", "replaces_atom": 101}, "barriers_eV": {"r2SCAN": {"clean": {"for electrons": 0.44, "for holes": 0.34}, "doped": {"for electrons": 0.44, "for holes": 0.34}}, "HSE06": {"clean": {"for electrons": 0.6, "for holes": 0.56}, "doped": {"for electrons": 0.59, "for holes": 0.57}}}, "at_a_lower_density_in_r2SCAN": {"dopant_density_in_1e14_per_cm2": 0.84, "segregation_energy_eV": {"from the interior of TiSi": -0.12}, "electron_barrier_shift_eV": 0.0, "neighbours_at_the_interface": "9 Si at 2.66 to 2.74 Å and 3 Ti at 3.39 Å"}, "over_all_sorts_of_site_in_r2SCAN": {"lowest_sort": {"at the interface": "in place of Ti", "inside Si": "as an interstitial", "inside TiSi": "in place of Ti"}, "segregation_energy_eV": {"from the interior of Si": -2.93, "from the interior of TiSi": -0.13}, "electron_barrier_shift_eV": 0.0}, "sites": [{"relaxed_in": "r2SCAN", "place": "the interior of Si", "sort": "as an interstitial", "height_over_the_boundary_A": -14.3, "neighbours": "10 Si at 2.50 to 2.82 Å", "counts_as_the_interface": false, "energy_eV": {"r2SCAN": 2.93}, "raises_the_upper_ends_levels_against_the_lowers_by_eV": {"r2SCAN": 0.33}}, {"relaxed_in": "r2SCAN", "place": "the first atomic layer of TiSi", "sort": "in place of Ti", "height_over_the_boundary_A": 0.5, "neighbours": "9 Si at 2.66 to 2.75 Å and 3 Ti at 3.40 to 3.41 Å", "replaces_atom": 101, "counts_as_the_interface": true, "energy_eV": {"r2SCAN": 0.0, "HSE06": 0.0}, "electron_barrier_shift_eV": {"r2SCAN": 0.0, "HSE06": -0.01}}, {"relaxed_in": "r2SCAN", "place": "the second atomic layer of TiSi", "sort": "in place of Ti", "height_over_the_boundary_A": 2.2, "neighbours": "8 Si at 2.62 to 2.91 Å and 5 Ti at 3.16 to 3.22 Å", "replaces_atom": 103, "counts_as_the_interface": true, "energy_eV": {"r2SCAN": 0.41}, "electron_barrier_shift_eV": {"r2SCAN": 0.02}}, {"relaxed_in": "r2SCAN", "place": "the third atomic layer of TiSi", "sort": "in place of Ti", "height_over_the_boundary_A": 3.2, "neighbours": "7 Si at 2.57 to 2.88 Å and 8 Ti at 3.15 to 3.43 Å", "replaces_atom": 102, "counts_as_the_interface": true, "energy_eV": {"r2SCAN": 0.06, "HSE06": 0.09}, "electron_barrier_shift_eV": {"r2SCAN": 0.01, "HSE06": 0.02}}, {"relaxed_in": "r2SCAN", "place": "the third atomic layer of TiSi", "sort": "in place of Ti", "height_over_the_boundary_A": 3.5, "neighbours": "7 Si at 2.59 to 2.79 Å and 8 Ti at 3.15 to 3.41 Å", "replaces_atom": 110, "counts_as_the_interface": true, "energy_eV": {"r2SCAN": 0.15}, "electron_barrier_shift_eV": {"r2SCAN": 0.0}}, {"relaxed_in": "r2SCAN", "place": "the interior of TiSi", "sort": "in place of Ti", "height_over_the_boundary_A": 7.5, "neighbours": "7 Si at 2.58 to 2.81 Å and 8 Ti at 3.15 to 3.42 Å", "replaces_atom": 131, "counts_as_the_interface": false, "energy_eV": {"r2SCAN": 0.13, "HSE06": 0.15}}], "change_in_an_electrons_potential_energy": {"about": "In r²SCAN, with the dopant on that lowest site: the median over the other atoms in slices of 4 Å, against the deep atoms of Si.", "height_over_the_boundary_A": [-30, -27, -22, -18, -14, -10, -6, -2, 2, 6, 10, 13], "eV": [0.0, 0.0, 0.0, 0.0, 0.0, 0.0, 0.0, -0.01, 0.03, 0.0, 0.0, 0.0]}, "structures": {"about": "Cartesian positions in Å, both relaxed in r²SCAN. The doped one has the lowest site at the interface, and began from PET-MAD's relaxed structure. Atoms count from 1.", "cell": [[7.6993, 0.0, 0.0], [0.0, 7.6993, 0.0], [0.0, 0.0, 58.937]], "boundary_z": 38.38, "held_atoms": [1, 2, 9, 10, 17, 18, 25, 26, 33, 34, 35, 36, 37, 38, 39, 40, 143, 144, 146, 147, 148, 149, 154, 155, 157, 158, 159, 160], "clean": ["Si 3.558 3.859 7.873", "Si 3.905 5.785 9.158", "Si 5.826 1.935 10.518", "Si 5.789 3.859 11.877", "Si 0.015 0.010 13.238", "Si 0.017 1.935 14.599", "Si 1.942 5.784 15.960", "Si 1.942 0.009 17.321", "Si 3.558 0.010 7.871", "Si 3.905 1.934 9.159", "Si 5.826 5.784 10.518", "Si 5.789 0.010 11.878", "Si 0.015 3.859 13.238", "Si 0.017 5.784 14.599", "Si 1.942 1.934 15.960", "Si 1.942 3.859 17.322", "Si 7.407 3.860 7.876", "Si 0.057 5.785 9.161", "Si 1.977 1.935 10.519", "Si 1.940 3.860 11.879", "Si 3.865 0.010 13.239", "Si 3.867 1.935 14.600", "Si 5.792 5.784 15.960", "Si 5.792 0.009 17.321", "Si 7.407 0.011 7.877", "Si 0.057 1.935 9.160", "Si 1.977 5.784 10.519", "Si 1.940 0.010 11.879", "Si 3.865 3.859 13.239", "Si 3.867 5.784 14.600", "Si 5.792 1.934 15.960", "Si 5.792 3.859 17.322", "H 2.086 3.859 7.664", "H 4.129 3.859 6.501", "H 2.086 0.010 7.659", "H 4.132 0.010 6.502", "H 0.270 3.860 6.501", "H 5.933 3.861 7.679", "H 5.932 0.012 7.684", "H 0.266 0.010 6.500", "Si 3.867 3.859 18.683", "Si 3.867 5.784 20.044", "Si 5.792 1.933 21.404", "Si 5.792 3.858 22.764", "Si 0.018 0.009 24.129", "Si 0.018 1.936 25.489", "Si 1.943 5.779 26.847", "Si 1.943 0.006 28.202", "Si 3.868 3.860 29.581", "Si 3.867 0.009 18.682", "Si 3.867 1.933 20.043", "Si 5.792 5.784 21.405", "Si 5.792 0.009 22.767", "Si 0.018 3.857 24.124", "Si 0.018 5.780 25.487", "Si 1.943 1.936 26.850", "Si 1.943 3.859 28.217", "Si 3.868 0.005 29.560", "Si 0.018 3.859 18.683", "Si 0.018 5.784 20.044", "Si 1.942 1.933 21.404", "Si 1.942 3.858 22.764", "Si 3.867 0.009 24.129", "Si 3.867 1.936 25.489", "Si 5.792 5.779 26.847", "Si 5.792 0.006 28.202", "Si 0.018 3.860 29.581", "Si 0.018 0.009 18.682", "Si 0.018 1.933 20.043", "Si 1.942 5.784 21.405", "Si 1.942 0.009 22.767", "Si 3.867 3.857 24.124", "Si 3.867 5.780 25.487", "Si 5.792 1.936 26.850", "Si 5.792 3.859 28.217", "Si 0.018 0.005 29.560", "Si 3.868 5.793 30.936", "Si 5.792 1.918 32.286", "Si 5.792 3.852 33.621", "Si 0.018 0.026 35.060", "Si 0.018 1.956 36.416", "Si 1.943 4.908 37.554", "Si 3.868 1.921 30.927", "Si 5.792 5.797 32.298", "Si 5.792 0.013 33.684", "Si 0.018 3.820 34.972", "Si 0.018 5.747 36.340", "Si 1.943 2.476 37.736", "Si 0.018 5.793 30.936", "Si 1.943 1.918 32.286", "Si 1.943 3.851 33.621", "Si 3.868 0.026 35.060", "Si 3.868 1.956 36.416", "Si 5.793 4.908 37.555", "Si 0.018 1.921 30.927", "Si 1.943 5.797 32.299", "Si 1.943 0.013 33.684", "Si 3.868 3.820 34.972", "Si 3.868 5.747 36.341", "Si 5.792 2.475 37.736", "Ti 0.018 6.099 39.031", "Ti 1.943 6.933 41.613", "Ti 1.943 2.291 40.561", "Si 0.018 0.567 40.462", "Si 1.943 4.845 40.227", "Si 1.943 0.226 38.945", "Si 0.018 3.559 39.370", "Ti 0.018 1.436 42.909", "Ti 1.943 5.262 44.535", "Ti 0.018 4.492 41.888", "Si 0.018 3.557 44.438", "Si 1.943 0.146 44.112", "Si 1.943 3.149 42.990", "Si 0.018 6.550 43.343", "Ti 3.868 6.099 39.031", "Ti 5.792 6.933 41.613", "Ti 5.793 2.291 40.560", "Si 3.868 0.567 40.462", "Si 5.793 4.845 40.227", "Si 5.792 0.225 38.945", "Si 3.868 3.559 39.371", "Ti 3.868 1.436 42.909", "Ti 5.793 5.262 44.535", "Ti 3.867 4.492 41.888", "Si 3.868 3.557 44.438", "Si 5.793 0.146 44.111", "Si 5.793 3.149 42.990", "Si 3.868 6.550 43.343", "Ti 1.943 2.208 45.552", "Ti 0.018 4.408 46.861", "Ti 0.018 7.451 45.845", "Si 1.943 6.110 46.969", "Si 0.018 1.820 47.286", "Ti 5.792 2.208 45.552", "Ti 3.868 4.408 46.861", "Ti 3.868 7.451 45.845", "Si 5.793 6.110 46.969", "Si 3.868 1.820 47.286", "Ti 1.943 5.149 49.510", "Ti 1.943 0.538 48.501", "Si 0.018 6.525 48.433", "Si 1.943 3.115 48.041", "Ti 0.018 7.388 50.852", "Ti 1.943 3.520 52.437", "Ti 0.018 2.761 49.760", "Si 0.018 1.816 52.369", "Si 1.943 6.098 52.033", "Si 1.943 1.393 50.919", "Si 0.018 4.810 51.255", "Ti 5.793 5.149 49.510", "Ti 5.793 0.538 48.501", "Si 3.868 6.525 48.433", "Si 5.793 3.115 48.040", "Ti 3.868 7.388 50.852", "Ti 5.793 3.520 52.437", "Ti 3.868 2.761 49.760", "Si 3.868 1.816 52.369", "Si 5.793 6.098 52.033", "Si 5.793 1.393 50.919", "Si 3.868 4.810 51.255"], "doped": ["Si 3.558 3.859 7.768", "Si 3.905 5.785 9.054", "Si 5.826 1.926 10.415", "Si 5.789 3.849 11.776", "Si 0.015 -0.007 13.139", "Si 0.017 1.916 14.501", "Si 1.942 5.758 15.863", "Si 1.942 -0.018 17.226", "Si 3.558 0.010 7.767", "Si 3.905 1.934 9.054", "Si 5.826 5.776 10.415", "Si 5.789 0.000 11.777", "Si 0.015 3.843 13.138", "Si 0.018 5.765 14.501", "Si 1.942 1.909 15.864", "Si 1.942 3.832 17.227", "Si 7.407 3.860 7.771", "Si 0.057 5.785 9.056", "Si 1.977 1.927 10.416", "Si 1.940 3.849 11.777", "Si 3.865 -0.007 13.139", "Si 3.867 1.916 14.502", "Si 5.792 5.758 15.864", "Si 5.792 -0.018 17.226", "Si 7.407 0.011 7.772", "Si 0.057 1.935 9.056", "Si 1.977 5.776 10.416", "Si 1.940 0.000 11.778", "Si 3.865 3.843 13.139", "Si 3.867 5.765 14.501", "Si 5.792 1.909 15.864", "Si 5.792 3.832 17.227", "H 2.086 3.859 7.560", "H 4.129 3.859 6.397", "H 2.086 0.010 7.554", "H 4.132 0.010 6.397", "H 0.270 3.860 6.396", "H 5.933 3.861 7.575", "H 5.932 0.012 7.580", "H 0.266 0.010 6.395", "Si 3.867 3.825 18.590", "Si 3.867 5.748 19.952", "Si 5.792 1.890 21.313", "Si 5.792 3.813 22.674", "Si 0.017 -0.041 24.043", "Si 0.017 1.884 25.405", "Si 1.942 5.718 26.761", "Si 1.942 -0.057 28.117", "Si 3.867 3.796 29.505", "Si 3.867 -0.025 18.588", "Si 3.867 1.897 19.951", "Si 5.792 5.742 21.315", "Si 5.792 -0.035 22.679", "Si 0.017 3.806 24.036", "Si 0.017 5.726 25.399", "Si 1.942 1.879 26.769", "Si 1.942 3.801 28.138", "Si 3.867 -0.068 29.474", "Si 0.017 3.825 18.590", "Si 0.018 5.748 19.952", "Si 1.942 1.890 21.313", "Si 1.942 3.813 22.674", "Si 3.867 -0.041 24.043", "Si 3.867 1.884 25.405", "Si 5.792 5.718 26.761", "Si 5.792 -0.057 28.117", "Si 0.017 3.797 29.504", "Si 0.017 -0.025 18.588", "Si 0.017 1.897 19.951", "Si 1.942 5.742 21.315", "Si 1.942 -0.035 22.679", "Si 3.867 3.806 24.036", "Si 3.867 5.727 25.400", "Si 5.792 1.879 26.769", "Si 5.792 3.801 28.138", "Si 0.017 -0.064 29.477", "Si 3.867 5.728 30.866", "Si 5.789 1.835 32.197", "Si 5.786 3.763 33.531", "Si 0.017 -0.042 35.011", "Si 0.018 1.889 36.391", "Si 1.974 4.874 37.472", "Si 3.867 1.845 30.837", "Si 5.793 5.729 32.233", "Si 5.793 -0.051 33.623", "Si 0.018 3.699 34.867", "Si 0.017 5.616 36.198", "Si 1.949 2.466 37.696", "Si 0.017 5.729 30.865", "Si 1.945 1.835 32.197", "Si 1.949 3.763 33.531", "Si 3.867 -0.031 35.001", "Si 3.867 1.893 36.376", "Si 5.761 4.872 37.475", "Si 0.018 1.850 30.842", "Si 1.941 5.729 32.233", "Si 1.941 -0.051 33.623", "Si 3.868 3.729 34.891", "Si 3.868 5.665 36.236", "Si 5.785 2.464 37.695", "Sc 0.018 6.177 38.889", "Ti 1.939 6.943 41.593", "Ti 1.967 2.321 40.567", "Si 0.018 0.623 40.467", "Si 1.954 4.855 40.191", "Si 2.005 0.295 38.958", "Si 0.019 3.537 39.343", "Ti 0.018 1.464 42.901", "Ti 1.945 5.281 44.531", "Ti 0.018 4.512 41.869", "Si 0.018 3.578 44.429", "Si 1.942 0.163 44.100", "Si 1.945 3.171 42.985", "Si 0.018 6.569 43.326", "Ti 3.867 6.111 38.968", "Ti 5.796 6.943 41.593", "Ti 5.769 2.321 40.567", "Si 3.868 0.585 40.465", "Si 5.780 4.855 40.191", "Si 5.731 0.295 38.959", "Si 3.868 3.578 39.337", "Ti 3.868 1.454 42.898", "Ti 5.790 5.281 44.531", "Ti 3.867 4.511 41.879", "Si 3.868 3.573 44.433", "Si 5.794 0.163 44.100", "Si 5.790 3.171 42.985", "Si 3.868 6.569 43.327", "Ti 1.941 2.221 45.547", "Ti 0.018 4.418 46.855", "Ti 0.018 7.462 45.839", "Si 1.943 6.121 46.966", "Si 0.018 1.829 47.281", "Ti 5.794 2.221 45.547", "Ti 3.868 4.418 46.855", "Ti 3.868 7.462 45.837", "Si 5.792 6.121 46.966", "Si 3.868 1.828 47.281", "Ti 1.944 5.155 49.508", "Ti 1.942 0.545 48.500", "Si 0.018 6.531 48.429", "Si 1.943 3.123 48.037", "Ti 0.018 7.388 50.852", "Ti 1.943 3.520 52.437", "Ti 0.018 2.763 49.758", "Si 0.018 1.816 52.369", "Si 1.943 6.098 52.034", "Si 1.943 1.393 50.920", "Si 0.018 4.810 51.255", "Ti 5.792 5.155 49.508", "Ti 5.793 0.545 48.500", "Si 3.868 6.532 48.428", "Si 5.792 3.123 48.037", "Ti 3.868 7.388 50.852", "Ti 5.793 3.520 52.437", "Ti 3.868 2.763 49.758", "Si 3.868 1.816 52.369", "Si 5.793 6.098 52.034", "Si 5.793 1.393 50.920", "Si 3.868 4.810 51.255"]}, "run_times": ["r²SCAN relaxation in our DFT code, 21 runs (160 to 320 atoms): 158 to 688 s each on 16 vCPUs (AMD EPYC).", "search of the dopant's sites with the learned potential PET-MAD (160 atoms): 611 s on 16 vCPUs (AMD EPYC).", "r²SCAN single point in our DFT code, 21 runs (2 to 320 atoms): 3 to 664 s each on 16 vCPUs (AMD EPYC).", "run in our DFT code that needed a larger machine (161 atoms): 686 s on 32 vCPUs (AMD EPYC).", "r²SCAN single point in our DFT code (161 atoms): 1,059 s on 60 vCPUs (Intel Xeon).", "HSE06 single point in our DFT code, 8 runs (160 atoms): 287 to 511 s each on 32 vCPUs (AMD EPYC).", "r²SCAN band edges of a bulk crystal in our DFT code, 2 runs (2 atoms): 5 s each on 16 vCPUs (AMD EPYC).", "HSE06 band edges of a bulk crystal in our DFT code (2 atoms): 7 s on 16 vCPUs (AMD EPYC)."]}